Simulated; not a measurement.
{"formula": "NiRh3Ir3", "space_group": "P6_3/m", "property": "electric field gradients and quadrupole couplings", "method": {"name": "r²SCAN", "program": "our DFT code", "known_error": "These runs use our DFT code's usual PAW data, as the ground state did."}, "notes": ["The gradients are for atoms at rest. Vzz is the tensor's principal value of largest size. A coupling is the size of eQVzz/h, for the isotope's tabulated quadrupole moment Q (Stone, IAEA, INDC(NDS)-0833, 2021).", "Spin–orbit coupling is left out, which can move the gradients at and beside Ir. In our tests it moved some heavy elements' by next to nothing, and Bi's in Bi₂Se₃ by over half.", "The gradients are those of the magnetic state, whose order, uneven filling of the orbitals or slight distortion can give a site a gradient or an asymmetry that the structure's symmetry forbids. Where it makes a site's atoms differ, the largest is given. An NQR line leaves out the hyperfine field of that order, which would split it.", "The remaining notes are on the crystal's structure and ground state.", "r²SCAN can give a metal moments that are too large, or that the real one lacks, and can choose the wrong order."], "caution": "Some of these results are doubtful; see the notes after them.", "values": {"sites": {"Ni": {"Vzz_1e21_V_per_m2": 0.29, "asymmetry": 0.0, "isotope": "61Ni", "quadrupole_coupling_size_MHz": 1.14, "highest_NQR_line_MHz": 0.57}, "Rh": {"Vzz_1e21_V_per_m2": -0.78, "asymmetry": 0.13}, "Ir": {"Vzz_1e21_V_per_m2": -0.75, "asymmetry": 0.47, "Vzz_axis": "at right angles to c", "isotope": "191Ir", "quadrupole_coupling_size_MHz": 14.9, "highest_NQR_line_MHz": 7.7}}}, "structure": {"cell": {"a": 7.107, "c": 4.347}, "sites": [["Ni", "2c", "1/3", "2/3", 0.25], ["Rh", "6h", 0.0522, 0.2415, 0.25], ["Ir", "6h", 0.483, 0.3858, 0.25]], "relaxed_in": "r²SCAN", "starting_structure": "a calculated one from the Alexandria database"}, "ground_state": {"method": "r²SCAN", "program": "our DFT code", "energy_above_hull_meV_per_atom": 78, "magnetic_order": "ferromagnetic"}, "notes_on_the_results": {"notes": ["At Ir, a coarser mesh of k-points changes the gradient by 18%.", "By Löwdin's projections in our DFT code, Ir's d orbitals hold 7.86 electrons, and dxy + dx²−y² − (dxz + dyz)/2 − dz² is −0.02, with z along the axis of Vzz. These counts move charge from anions to cations, so they compare only between sites with like neighbours, and to about 0.03 electron. A positive imbalance makes Vzz more positive, but uneven p orbitals, which aren't counted, often outweigh it.", "The gradient at Ir is less sure than the known error says.", "The gradient at Ni is less sure than the known error says. In our repeats of gradients over 0.3 × 10²¹ V/m² that passed our other checks, our DFT code's and VASP's sizes differed by over a quarter at 17 of 48 sites of Ni, against 4% of the sites of most other elements.", "At Ni and Rh, a coarser mesh of k-points may change the gradient by up to a quarter, or by 0.04 × 10²¹ V/m² where it is small."]}, "run_times": {"this_property": ["Our DFT code, r²SCAN single point with electric field gradients (14 atoms, 1,215 k-points, spin-polarised): 2.3 min on 16 vCPUs (Intel Xeon).", "Our DFT code, r²SCAN single point with electric field gradients on a coarser k-mesh as a check (14 atoms, 588 k-points, spin-polarised): 72 s on 16 vCPUs (Intel Xeon).", "Our DFT code, r²SCAN single point (14 atoms, 576 k-points, spin-polarised): 75 s on 16 vCPUs (Intel Xeon).", "Together these used 75 vCPU-minutes."]}}